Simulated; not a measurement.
{"series": "surface segregation, as the dopant changes (crystal: Si; face: (001)-2×1; cover: none; strain: strained by −3.0% in its plane)", "what_changes": "the dopant", "about": "These values are gathered from the members' own records, and the series may have further members that aren't given here. A pair of members is compared in the methods that have both. The methods disagree on it if two put it in opposite orders, each by more than any stated margin, and it's otherwise too close to tell if one is within that margin. Signs are counted likewise. A percentage is null where the mean size is within the margin. Agreement between methods doesn't show that they're right.", "quantities": [{"quantity": "the segregation energy from a deep layer to the lowest site in the outermost layer of the atoms that it replaces, with any cover left in place, in eV", "methods_and_checks": ["Plane-wave PAW DFT on slabs in VASP 6.6.1, with no zero-point terms. The structures were relaxed with r²SCAN+rVV10, and any other method is a single point on those. This sort of step missed our check against measurements. Against 6 measured segregation enthalpies on Si(001) and Ge(001), r²SCAN+rVV10 was off by 0.29 eV on average (53% of their mean size), and too low in 4. On the same structures the error was 0.30 eV (53%) in HSE06-D3(BJ), 0.26 eV (47%) in rev-vdW-DF2, 0.28 eV (51%) in RPBE. Of 9 differences over 0.3 eV between those cases, r²SCAN+rVV10 had the right sign in 8, and was off by 0.39 eV (72%) on average. The references are all one laboratory's, from growth that may not have reached equilibrium, and no compound was checked. These checks, and any counts of repeated searches, are from calculations in our DFT code, another code. On our DFT code's structures for 81 cases, VASP's barriers and energies differed from that code's by a mean 0.016 eV in r²SCAN+rVV10 (1.4% of their mean size), by 0.009 eV or less in HSE06-D3(BJ) and RPBE (under 1%), and by 0.031 eV in rev-vdW-DF2 (3%). In the 38 quickest of 64 cases that were repeated whole, r²SCAN+rVV10's values differed by a median 0.013 eV (1%). But three of those searches ended with another path or site, and had values up to fourfold, or 1.5 eV, apart. RPBE has no dispersion term, so can put a state that dispersion binds, as it does a large adsorbed molecule, far too high. The methods' agreement is therefore also counted without it. "], "members": [{"member": "As", "note": "Its own record lists a doubt.", "r²SCAN+rVV10": -1.41, "HSE06-D3(BJ)": -1.38, "rev-vdW-DF2": -1.22, "RPBE": -1.27}, {"member": "C", "note": "Its own record lists a doubt.", "r²SCAN+rVV10": -0.51, "HSE06-D3(BJ)": -0.45, "rev-vdW-DF2": -0.34, "RPBE": -0.4}, {"member": "P", "note": "Its own record lists a doubt.", "r²SCAN+rVV10": -1.14, "HSE06-D3(BJ)": -1.17, "rev-vdW-DF2": -0.89, "RPBE": -0.94}], "agreement": {"margin": 0.03, "all methods but RPBE": {"on_each_member's_sign": {"agree": 3, "disagree": 0}, "on_each_pair's_order": {"agree": 3, "disagree": 0}}, "all methods": {"on_each_member's_sign": {"agree": 3, "disagree": 0}, "on_each_pair's_order": {"agree": 3, "disagree": 0}}, "HSE06-D3(BJ) against r²SCAN+rVV10": {"on_each_member's_sign": {"agree": 3, "disagree": 0}, "on_each_pair's_order": {"agree": 3, "disagree": 0}, "mean_difference": 0.02, "mean_absolute_difference_as_percent_of_the_mean_size": 3.9, "mean_absolute_difference_in_changes_between_members_as_percent_of_their_mean_size": 10.0}, "rev-vdW-DF2 against r²SCAN+rVV10": {"on_each_member's_sign": {"agree": 3, "disagree": 0}, "on_each_pair's_order": {"agree": 3, "disagree": 0}, "mean_difference": 0.203, "mean_absolute_difference_as_percent_of_the_mean_size": 19.9, "mean_absolute_difference_in_changes_between_members_as_percent_of_their_mean_size": 8.9}, "RPBE against r²SCAN+rVV10": {"on_each_member's_sign": {"agree": 3, "disagree": 0}, "on_each_pair's_order": {"agree": 3, "disagree": 0}, "mean_difference": 0.15, "mean_absolute_difference_as_percent_of_the_mean_size": 14.7, "mean_absolute_difference_in_changes_between_members_as_percent_of_their_mean_size": 10.0}}}, {"quantity": "the segregation energy from a deep layer to the lowest site in the second outermost layer of the atoms that it replaces, with any cover left in place, in eV", "methods_and_checks": ["Plane-wave PAW DFT on slabs in VASP 6.6.1, with no zero-point terms. The structures were relaxed with r²SCAN+rVV10, and any other method is a single point on those. This sort of step missed our check against measurements. Against 6 measured segregation enthalpies on Si(001) and Ge(001), r²SCAN+rVV10 was off by 0.29 eV on average (53% of their mean size), and too low in 4. On the same structures the error was 0.30 eV (53%) in HSE06-D3(BJ), 0.26 eV (47%) in rev-vdW-DF2, 0.28 eV (51%) in RPBE. Of 9 differences over 0.3 eV between those cases, r²SCAN+rVV10 had the right sign in 8, and was off by 0.39 eV (72%) on average. The references are all one laboratory's, from growth that may not have reached equilibrium, and no compound was checked. These checks, and any counts of repeated searches, are from calculations in our DFT code, another code. On our DFT code's structures for 81 cases, VASP's barriers and energies differed from that code's by a mean 0.016 eV in r²SCAN+rVV10 (1.4% of their mean size), by 0.009 eV or less in HSE06-D3(BJ) and RPBE (under 1%), and by 0.031 eV in rev-vdW-DF2 (3%). In the 38 quickest of 64 cases that were repeated whole, r²SCAN+rVV10's values differed by a median 0.013 eV (1%). But three of those searches ended with another path or site, and had values up to fourfold, or 1.5 eV, apart. RPBE has no dispersion term, so can put a state that dispersion binds, as it does a large adsorbed molecule, far too high. The methods' agreement is therefore also counted without it. "], "members": [{"member": "As", "note": "Its own record lists a doubt.", "r²SCAN+rVV10": -0.4, "HSE06-D3(BJ)": -0.45, "rev-vdW-DF2": -0.32, "RPBE": -0.36}, {"member": "C", "note": "Its own record lists a doubt.", "r²SCAN+rVV10": -0.19, "HSE06-D3(BJ)": -0.12, "rev-vdW-DF2": -0.17, "RPBE": -0.18}, {"member": "P", "note": "Its own record lists a doubt.", "HSE06-D3(BJ)": -0.52, "rev-vdW-DF2": -0.32, "RPBE": -0.34}]}]}